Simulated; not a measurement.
{"formula": "C10H7ClN4O7", "space_group": "P-1", "property": "band gap", "method": {"name": "HSE06, without phonons or spin–orbit coupling, but for the values that name the coupling", "program": "dft", "known_error": ""}, "notes": ["HSE06's band edges were sought on its k-mesh, at points where the ground state's bands lie at or near their edges, and where its own levels pointed to a narrower gap. So a place that symmetry doesn't fix is usually taken from those bands, and is only rough.", "Coordinates of k are in the reciprocal axes of the conventional cell."], "caution": "The crystal's structure or ground state is in some doubt; see the notes after the results.", "structure": {"cell": {"a": 7.127, "b": 9.334, "c": 9.227, "alpha": 83.56, "beta": 86.75, "gamma": 90.1}, "sites": [["C", "2i", 0.0041, 0.2179, 0.3701], ["C", "2i", 0.0106, 0.0025, 0.7487], ["C", "2i", 0.0812, 0.0847, 0.3389], ["C", "2i", 0.1745, 0.955, 0.8097], ["C", "2i", 0.1648, 0.7412, 0.6927], ["C", "2i", 0.1938, 0.5664, 0.1094], ["C", "2i", 0.2394, 0.2635, 0.5123], ["C", "2i", 0.2556, 0.8223, 0.7835], ["C", "2i", 0.2583, 0.0422, 0.4009], ["C", "2i", 0.3398, 0.6095, 0.2057], ["H", "2i", 0.0478, 0.8946, 0.2288], ["H", "2i", 0.0892, 0.4027, 0.0308], ["H", "2i", 0.3144, 0.5508, 0.3142], ["H", "2i", 0.3082, 0.3284, 0.5841], ["H", "2i", 0.3363, 0.7249, 0.2128], ["H", "2i", 0.4538, 0.1156, 0.5347], ["H", "2i", 0.4788, 0.5793, 0.1636], ["O", "2i", 0.0815, 0.6518, 0.0518], ["O", "2i", 0.1956, 0.4281, 0.092], ["O", "2i", 0.1902, 0.4962, 0.7389], ["O", "2i", 0.299, -0.0126, 0.0275], ["O", "2i", 0.2785, 0.174, 0.8652], ["O", "2i", 0.3424, 0.9299, 0.3817], ["O", "2i", 0.3648, 0.6061, 0.5601], ["N", "2i", 0.0823, 0.3068, 0.4584], ["N", "2i", 0.2593, 0.0458, 0.9081], ["N", "2i", 0.2463, 0.6033, 0.6608], ["N", "2i", 0.3273, 0.1395, 0.4866], ["Cl", "2i", 0.4612, 0.7617, 0.8529]], "relaxed_in": "r²SCAN+rVV10", "starting_structure": "a measured one from the Crystallography Open Database"}, "values": {"band_gap_eV": 3.72, "gap_type": "indirect", "valence_top_at": "zone-boundary point k = (0.5, −0.5, 0)", "conduction_bottom_at": "zone-boundary point k = (0, 0, 0.5)", "least_direct_gap_eV": 3.77, "least_direct_gap_at": "near k = (0.22, 0.38, 0.27)", "band_gap_with_spin_orbit_eV": 3.72}, "ground_state": {"method": "r²SCAN+rVV10", "program": "dft", "energy_above_hull_meV_per_atom": 430, "band_gap_eV": 2.79, "magnetic_order": "none"}, "notes_on_the_results": {"notes": ["Spin–orbit coupling doesn't change the gap in r²SCAN on this structure, and so is taken not to change HSE06's.", "The remaining notes are on the crystal's structure and ground state.", "The crystal's relaxation moved far from the starting structure.", "Its volume ends 8% smaller than in the measured structure from which it began. The calculation leaves out thermal and zero-point expansion."]}, "run_times": {"this_property": ["HSE06 single point with band energies (58 atoms, 16 k-points, bands at 2 k-points): 26 s on 32 vCPUs (AMD EPYC).", "r²SCAN single point, 2 runs (58 atoms): 11 s (16 k-points) and 23 s (64 k-points) on 16 vCPUs (Intel Xeon).", "r²SCAN single point with band energies, 2 runs (58 atoms, 16 k-points): 42 s (bands at 94 k-points) and 48 s (bands at 37 k-points) on 16 vCPUs (Intel Xeon).", "r²SCAN+SOC single point with band energies (58 atoms, 16 k-points, with a search for the band edges over many further k-points): 45 s on 16 vCPUs (AMD EPYC).", "Together these used 59 vCPU-minutes.", "Of these, the runs added for a study of the band edges with spin–orbit coupling (methods run: r²SCAN, r²SCAN+SOC) used 45 vCPU-minutes.", "A calculation may also rest on runs that weren't added for it."]}}